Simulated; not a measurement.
{"formula": "Sc3CoRu2Sn3", "space_group": "P-62m", "property": "plasma frequency and Fermi velocity", "method": {"name": "r²SCAN", "program": "The DFT code and BoltzTraP2 26.3.1", "known_error": "In our tests on 28 metals, its plasma frequencies missed the measured ones by 13% in the median and were mostly too high, most of all in the magnets Fe and FeSn, at 1.7 and 2.6 times the measured."}, "notes": ["BoltzTraP2 interpolated the bands from 132 irreducible k-points. The sums over the Fermi surface are at 300 K, without spin–orbit coupling. The plasma frequency is Drude's, unscreened. All electrons are taken to have one mean free path λ, which isn't calculated. Correlations that make electrons heavier are left out.", "These are the figures of the magnetic order that is given, and can change much with that order.", "The remaining notes are on the crystal's structure and ground state.", "r²SCAN puts the magnetic metals Cr, Fe and Co too low in energy beside many of their compounds, so one that has been made can seem unstable, most of all where that element is among its competing phases.", "r²SCAN can give a metal moments that are too large, or that the real one lacks, and can choose the wrong order."], "structure": {"cell": {"a": 7.478, "c": 3.363}, "sites": [["Sc", "3f", 0.3932, 0, 0], ["Co", "1a", 0, 0, 0], ["Ru", "2d", "1/3", "2/3", 0.5], ["Sn", "3g", 0.7309, 0, 0.5]], "relaxed_in": "r²SCAN", "starting_structure": "a calculated one from the Alexandria database"}, "values": {"plasma_frequency_eV": 3.34, "rms_fermi_velocity_1e5_m_per_s": 3.66, "resistivity_times_mean_free_path_1e-16_ohm_m2": 17.7, "lowest_plasma_frequency_eV": 2.64, "highest_plasma_frequency_eV": 4.41, "resistivity_times_mean_free_path_along_best_axis_1e-16_ohm_m2": 11.1, "resistivity_times_mean_free_path_along_worst_axis_1e-16_ohm_m2": 25.2, "spin_polarisation_of_current_percent": 23}, "ground_state": {"method": "r²SCAN", "program": "dft", "energy_above_hull_meV_per_atom": 70, "magnetic_order": "ferromagnetic"}, "notes_on_the_results": {"notes": ["The plasma frequency is 2.64 eV in the ab plane and 4.41 along c, with a root mean square of 3.34.", "The resistivity times λ is 25.2 × 10⁻¹⁶ Ω m² in the ab plane and 11.1 along c, with a harmonic mean of 17.7.", "The mean plasma frequency is 2.62 eV for the majority spin and 2.07 eV for the minority spin, which add in squares. In these sums the two spins have 0.37 and 0.21 states per eV and atom, with root-mean-square velocities of 3.59 and 3.80 × 10⁵ m/s. With one relaxation time, the current's spin polarisation is 23%, in favour of the majority spin."]}, "run_times": {"this_property": ["r²SCAN single point with band energies, 3 runs (9 atoms, 720 k-points, spin-polarised): from 28 s (bands at 64 k-points) to 52 s (bands at 320 k-points) on 16 vCPUs (AMD EPYC), summing to 1.9 min.", "BoltzTraP2, band interpolation and Boltzmann transport, 2 runs (9 atoms, 9 bands): 5 s (64 irreducible k-points) and 6 s (132 irreducible k-points) on 4 vCPUs (AMD EPYC).", "Together these used 30 vCPU-minutes."]}}